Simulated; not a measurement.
{"formula": "Tl3AsO4", "space_group": "P6_3", "property": "Bader charges", "method": {"name": "r²SCAN, with Bader's analysis of the density", "program": "our DFT code", "known_error": "In our tests on over 100 crystals, our DFT code's and VASP's mean charges of an element differed by 0.01 e in the median, and by about 0.3 e at most, in perchlorates, where our DFT code's match a calculation with all the electrons."}, "notes": ["A Bader charge is not an oxidation state: in a salt it's usually smaller, and in an alloy it also counts how the atoms share the space.", "Our own script averages the atoms' charges, and gives any maximum of the density on a bond between two like atoms of a non-metal or metalloid to those atoms.", "The values leave out spin–orbit coupling.", "The remaining notes are on the crystal's structure and ground state.", "The gap in r²SCAN is typically 20 to 30% too narrow, by our tests."], "structure": {"cell": {"a": 8.737, "c": 5.206}, "sites": [["Tl", "6c", 0.089, 0.3623, 0], ["As", "2b", "1/3", "2/3", 0.4849], ["O", "2b", "1/3", "2/3", 0.1552], ["O", "6c", 0.1249, 0.5253, 0.5853]], "relaxed_in": "r²SCAN", "starting_structure": "a calculated one from the Materials Project"}, "values": {"mean_charges_e": {"Tl": 0.73, "As": 2.75, "O": -1.23}, "mean_basin_volumes_Å3": {"Tl": 33.3, "As": 7.7, "O": 15.4}}, "ground_state": {"method": "r²SCAN", "program": "our DFT code", "energy_above_hull_meV_per_atom": 0, "magnetic_order": "none"}, "run_times": {"this_property": ["Our DFT code, r²SCAN single point with Bader charges (16 atoms, 175 k-points): 30 s on 4 vCPUs (AMD EPYC)."]}}